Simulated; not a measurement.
{"formula": "In2SnBi2", "space_group": "C2/m", "property": "relaxed structure and formation energy", "method": {"name": "r²SCAN+rVV10", "program": "dft", "known_error": "On compounds with a large volume per atom in our tests, it missed measured formation enthalpies by 0.06 eV per atom and volumes by 1.7% on average. Its competing phases and elements may have used one too. Put on one zero, their energies agreed within 0.13 meV per atom in nine of ten, but about one magnetic run in fifty ended in another state."}, "notes": ["The hull is built from a list of measured and predicted phases of these elements, in the same method. Most of those were relaxed by a learned potential and then loosely by DFT, which in a few left the potential's cell as it was.", "Without spin–orbit coupling, which lowers free atoms of Tl, Pb, Bi and Po, the cohesive energy is too high.", "A label such as In1 counts that element's sites, in the structure's order.", "The formation energy is relative to fcc In, grey Sn and rhombohedral Bi.", "Our list of phases has no other structure of this formula, so none was compared."], "structure": {"cell": {"a": 9.781, "b": 5.609, "c": 11.042, "beta": 105.94}, "sites": [["In", "4i", 0.0465, 0, 0.1424], ["In", "4i", 0.1423, 0, 0.4241], ["Sn", "4i", 0.2359, 0, 0.7077], ["Bi", "4i", 0.3385, 0, 0.0148], ["Bi", "4i", 0.4455, 0, 0.3348]], "relaxed_in": "r²SCAN+rVV10", "before_relaxation": {"source": "a calculated one from the Alexandria database", "space_group": "C2/m", "cell": {"a": 9.64, "b": 5.627, "c": 11.626, "beta": 108.56}, "sites": [["In", "4i", 0.051, 0, 0.1497], ["In", "4i", 0.1463, 0, 0.437], ["Sn", "4i", 0.2427, 0, 0.7225], ["Bi", "4i", 0.3425, 0, 0.0249], ["Bi", "4i", 0.4468, 0, 0.3388]]}}, "values": {"formation_energy_eV_per_atom": 0.092, "energy_above_hull_meV_per_atom": 124, "cohesive_energy_eV_per_atom": 2.68, "band_gap_eV": 0.0, "states_at_fermi_level_per_eV_per_atom": null, "unenhanced_sommerfeld_coefficient_mJ_per_K2_per_mol_of_atoms": null, "density_g_per_cm3": 8.74, "volume_Å3_per_atom": 29.12, "magnetic_order": "none", "formation_energy_with_spin_orbit_eV_per_atom": 0.096, "band_gap_with_spin_orbit_eV": 0.0, "states_at_fermi_level_with_spin_orbit_per_eV_per_atom": null, "dimensions_of_bonding": 3, "is_polar": false, "nearest_neighbours_Å": {"In–In": 2.99, "In–Sn": 3.01, "Sn–Bi": 3.26}, "neighbours": {"In1": "2 In at 2.99 and 3.02 Å (179° apart), 6 Bi at 3.51 to 3.69 Å and 3 Sn (1 at 3.59 and 2 at 3.63 Å)", "In2": "4 In (1 at 2.99, 1 at 3.62 and 2 at 3.63 Å), 4 Sn (1 at 3.01, 2 at 3.51 and 1 at 3.58 Å) and 3 Bi (1 at 3.37 and 2 at 3.39 Å)", "Sn": "7 In (1 at 3.01 and 6 at 3.51 to 3.63 Å) and 4 Bi (1 at 3.26 and 3 at 3.28 Å)", "Bi1": "1 Sn at 3.26 Å, 4 Bi (1 at 3.26, 2 at 3.27 and 1 at 3.40 Å) and 6 In at 3.51 to 3.69 Å", "Bi2": "3 Sn at 3.28 Å, 3 In (1 at 3.37 and 2 at 3.39 Å) and 2 Bi at 3.40 and 3.51 Å"}, "lowest_mixture_of_other_formulas": [{"formula": "InBi", "space_group": "F-43m", "share_of_atoms": 0.8, "formation_energy_eV_per_atom": -0.04, "structure_is_from": "the Materials Project"}, {"formula": "Sn", "share_of_atoms": 0.2}], "energy_above_that_mixture_meV_per_atom": 124}, "notes_on_the_results": {"notes": ["DFT reaches this structure both by itself and after a learned potential has taken the relaxation's first steps. No distortion of lower symmetry was looked for, except any that an order of spins or orbitals brings, so the crystal may be unstable against one.", "The values with spin–orbit coupling rest on a further run, with no atom moved. All the others leave it out. Its states at the Fermi level have no value with spin–orbit coupling, since the further runs, on their own k-points, don't agree well enough with the ground state.", "The InBi in the mixture lies 13 meV per atom below a measured form, which is in space group P4/nmm (COD 9008957).", "No lower state came from starting with parallel or opposed spins.", "No value is given for the states at the Fermi level or the Sommerfeld coefficient, since the k-mesh may be too coarse for them."]}, "run_times": {"relaxation_and_ground_state": ["The learned potential PET-MAD, first guess at the structure, which DFT may not use (10 atoms): 15 s on 4 vCPUs (Intel Xeon).", "r²SCAN+rVV10 single point, 3 runs (10 atoms): from 10 s (32 k-points, spin-polarised) to 22 s (120 k-points, light settings) on 4 vCPUs, summing to 44 s.", "r²SCAN+rVV10 single point, 8 runs: from 7 s to 14 s (both of those: 10 atoms, 120 k-points, spin-polarised, light settings) on 16 vCPUs (AMD EPYC), summing to 89 s.", "r²SCAN+rVV10 relaxation, 4 runs (10 atoms): from 12 s (50 k-points, 8 steps) to 21 s (144 k-points, 8 steps) on 16 vCPUs (AMD EPYC), summing to 70 s.", "r²SCAN+rVV10 single point with band energies (10 atoms, 192 k-points, bands at 219 k-points): 16 s on 16 vCPUs (AMD EPYC).", "r²SCAN+rVV10 single point with density of states (10 atoms, 75 k-points, 600-point k-mesh for the density of states): 10 s on 16 vCPUs (AMD EPYC).", "r²SCAN+rVV10+SOC single point with density of states (10 atoms, 75 k-points, 600-point k-mesh for the density of states): 40 s on 16 vCPUs (AMD EPYC).", "Together these used 64 vCPU-minutes."]}}